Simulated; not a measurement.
{"formula": "Fe2OCl2", "space_group": "Fddd", "property": "effective masses", "method": {"name": "r²SCAN+U without spin–orbit coupling or phonons, as the bare bands' conductivity masses, averaged over each edge's carriers at 300 K", "program": "The DFT code and BoltzTraP2 26.3.1"}, "notes": ["A carrier's mass is the harmonic mean over directions.", "The distance to the next band is the least at one k-point, among the states within 0.1 eV of the edge.", "The moments are held in their order, which a real crystal may have lost at 300 K. Another order, even of nearly the same energy, can halve or double a heavy mass.", "These masses can depend strongly on the U, and with the same U two codes differed by a quarter in one of our tests. Real carriers in such a crystal may hop as small polarons, which are left out.", "Coordinates of k are in the reciprocal axes of the conventional cell.", "The remaining notes are on the crystal's structure and ground state.", "In our tests on five chlorides and bromides, the gap in r²SCAN with a U was up to 1.5 eV too narrow.", "r²SCAN+U can choose the wrong magnetic order, or give one to a crystal that really has none."], "caution": "Some of these results are doubtful; see the notes after them.", "structure": {"origin_choice": 2, "cell": {"a": 6.21, "b": 10.069, "c": 10.875}, "sites": [["Fe", "16c", 0, 0, 0], ["O", "8a", 0.125, 0.125, 0.125], ["Cl", "16f", 0.125, 0.4448, 0.125]], "relaxed_in": "r²SCAN+U (U = 2.5 eV on Fe)", "starting_structure": "a calculated one from the Alexandria database"}, "values": {"electron_mass_mₑ": 1.9, "electron_masses_by_direction_mₑ": {"along c": 1.2, "along b": 2.5, "along a": 2.8}, "electron_density_of_states_mass_mₑ": 2.4, "effective_density_of_conduction_states_at_300_K_per_cm3": 9.4e+19, "conduction_bottom_at": "zone-boundary point k = (0, 1, 0)", "distance_to_the_next_conduction_band_of_its_spin_eV": 0.21, "hole_mass_mₑ": 8.5, "hole_masses_by_direction_mₑ": {"along c": 4.8, "along b": 12, "along a": 16}, "hole_density_of_states_mass_mₑ": 13, "effective_density_of_valence_states_at_300_K_per_cm3": 1.2e+21, "valence_top_at": "near k = (0, 0.73, 0)", "distance_to_the_next_valence_band_of_its_spin_eV": 0.05}, "ground_state": {"method": "r²SCAN+U", "program": "dft", "energy_above_hull_meV_per_atom": 15, "magnetic_order": "antiferromagnetic"}, "notes_on_the_results": {"notes": ["The valence band comes within 0.02 eV of its top at the zone-boundary point k = (0, 1, 0) too.", "The remaining notes are on the crystal's structure and ground state.", "The lowest calculated mixture of competing phases rests on the fitted energy of Fe, with which that metal's compounds are usually off by 0.1 eV for each of its atoms, and seldom by over 0.3. Alloys and other metal-rich compounds of Fe are left out in r²SCAN+U, and one of them might lower the mixture."], "on_the_method": {"known_error": "We have no test on magnets or on bands as narrow as its holes', whose masses depend strongly on the functional and the U, and whose real carriers often hop as small polarons."}}, "run_times": {"this_property": ["r²SCAN+U single point with band energies, 6 runs (10 atoms, 240 k-points, spin-polarised): from 6 s (bands at 1 k-point) to 47 s (bands at 320 k-points) on 16 vCPUs, summing to 2.7 min.", "BoltzTraP2, band interpolation and Boltzmann transport (10 atoms, 10 bands, 609 irreducible k-points): 10 s on 4 vCPUs (AMD EPYC).", "Together these used 44 vCPU-minutes."]}}